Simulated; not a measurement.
{"formula": "MgNiIn4", "space_group": "Cmcm", "property": "optical response and colour of a metal", "method": {"name": "r²SCAN", "program": "dft", "known_error": "In our tests on 21 metals, its reflectance near 633 nm missed the measured one by 4 percentage points in the median, but by 19 to 28 in copper, TiN and AuAl₂, and in an earlier test by 38 in VN."}, "notes": ["The spectrum is that of independent particles, without local fields or spin–orbit coupling. The free electrons' damping isn't calculated, but taken as 0.1 eV. The transitions between bands are smeared by 0.1 eV, and their lifetimes, which would smooth peaks and dips, are left out.", "A reflectance is a flat surface's at normal incidence, and the colour is that of its mirror reflection in daylight. They and ε are means over polarisations. The film is free-standing and has that mean ε, and the sunlight is AM1.5G. The sphere is far smaller than the wavelength, and a value for a range is a mean over photon energy.", "The lowest plasmon is taken as the first energy at which ε₁ rises through zero with an ε₂ under 2, or under 5 if that zero is sharp. The strongest peak of energy loss can lie far higher. Over 8 eV ε₁ often grazes zero, so the plasmon can be many eV wide, and another zero could have counted. Its energy hasn't been tested against measurement."], "caution": "The crystal's structure or ground state is in some doubt; see the notes after the results.", "structure": {"cell": {"a": 4.194, "b": 15.53, "c": 7.923}, "sites": [["Mg", "4c", 0, 0.3623, 0.25], ["Ni", "4c", 0, 0.7386, 0.25], ["In", "4a", 0, 0, 0], ["In", "4c", 0, 0.5667, 0.25], ["In", "8f", 0, 0.1869, 0.0519]], "relaxed_in": "r²SCAN", "starting_structure": "a guess, made by putting other elements into another crystal's structure, and relaxing or resizing it with learned potentials"}, "values": {"unscreened_plasma_energy_of_free_electrons_eV": 5.27, "least_unscreened_plasma_energy_over_polarisations_eV": 4.34, "polarisation_of_plasmon_and_onset": "along a", "lowest_plasmon_eV": 11.97, "interband_onset_eV": null, "reflectance_percent": {"450 nm": 71, "550 nm": 73, "633 nm": 73, "650 nm": 72}, "permittivity_at_633_nm": {"ε1": -19, "ε2": 32}, "interband_ε2": {"0.5 eV": 90, "0.75 eV": 81, "1 eV": 60, "1.25 eV": 47, "1.5 eV": 43, "2 eV": 30, "3 eV": 14, "5 eV": 3.5}, "plasmonic_quality_−ε1/ε2_at_633_nm": 0.6, "colour_CIELAB": {"L*": 88, "a*": 0, "b*": 1, "C*": 1}, "sunlight_absorbed_by_an_opaque_piece_percent": 27, "daylight_through_a_10_nm_film_percent": 14, "width_of_hyperbolic_range_eV": 0.0, "absorption_of_a_small_sphere_in_water_um2_per_um3": {"400 to 700 nm": 9.8, "700 to 1350 nm": 2.8}, "mean_interband_ε2_from_800_to_2500_nm": 63}, "ground_state": {"method": "r²SCAN", "program": "dft", "energy_above_hull_meV_per_atom": 46, "magnetic_order": "none"}, "notes_on_the_results": {"notes": ["The free electrons' plasma energy is 5.27 eV (6.1 along a, 4.3 along b and 5.2 along c). The plasmon is given for light polarised along a, where the crystal conducts best. With the transitions between bands, the lowest plasmon lies at 11.97 eV, where that polarisation's ε₁ rises through zero and ε₂, with the free electrons' part, is 0.30.", "For light polarised along a, the ε₂ of the transitions between bands is already over 1 at 0.3 eV, the lowest energy that is looked at, so no onset is given. A clear window, in which it stays under 1 just above the plasmon, is looked for only where the plasmon lies under 5 eV.", "At 633 nm, depending on the polarisation, it reflects 69% along a, 74% along b and 76% along c, a contrast of 6 points by the unrounded values.", "The absorption of a small sphere of it in water has no strong, clear peak between 0.5 and 5 eV, but rises to 91 μm² per μm³ by 5 eV. The sphere's plasmon needs ε₁ near −3.5 and a small ε₂.", "From 1.20 eV to 1.41 eV, ε₁ is negative for one polarisation and positive for another. But to count as hyperbolic it has to be larger in size than ε₂ in both, and no such range is 0.05 eV wide. Within that stretch it comes nearest at 1.32 eV, where ε is −23 + 37i along a, 4.7 + 53i along b and −22 + 55i along c.", "The remaining notes are on the crystal's structure and ground state.", "Another structure of this formula, one from Alexandria in space group I4/mcm, lies 11 meV per atom below the crystal."]}, "run_times": {"this_property": ["r²SCAN single point with independent-particle optics (12 atoms, 270 k-points, 166 bands, k·p interpolation between the k-points): 82 s on 4 vCPUs (AMD EPYC)."]}}